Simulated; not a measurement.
{"formula": "Fe4Pt", "space_group": "I4/m", "property": "Bader charges", "method": {"name": "r²SCAN, with Bader's analysis of the density", "program": "our DFT code", "known_error": "In our tests on over 100 crystals, our DFT code's and VASP's mean charges of an element differed by 0.01 e in the median, and by about 0.3 e at most, in perchlorates, where our DFT code's match a calculation with all the electrons."}, "notes": ["A Bader charge is not an oxidation state: in a salt it's usually smaller, and in an alloy it also counts how the atoms share the space.", "Our own script averages the atoms' charges, and gives any maximum of the density on a bond between two like atoms of a non-metal or metalloid to those atoms.", "Electrons between the atoms, as in an electride, count as an atom's unless the density has a maximum there.", "The values leave out spin–orbit coupling.", "The remaining notes are on the crystal's structure and ground state.", "r²SCAN puts the magnetic metals Cr, Fe and Co too low in energy beside many of their compounds, so one that has been made can seem unstable, most of all where that element is among its competing phases.", "r²SCAN can give a metal moments that are too large, or that the real one lacks, and can choose the wrong order."], "values": {"mean_charges_e": {"Fe": 0.26, "Pt": -1.05}, "mean_basin_volumes_Å3": {"Fe": 11.2, "Pt": 18.4}}, "structure": {"cell": {"a": 6.597, "c": 2.901}, "sites": [["Fe", "8h", 0.1899, 0.3944, 0], ["Pt", "2a", 0, 0, 0]], "relaxed_in": "r²SCAN", "starting_structure": "a calculated one from the Alexandria database"}, "ground_state": {"method": "r²SCAN", "program": "our DFT code", "energy_above_hull_meV_per_atom": 5, "magnetic_order": "ferromagnetic"}, "run_times": {"this_property": ["Our DFT code, r²SCAN single point with Bader charges (5 atoms, 1,536 k-points, spin-polarised): 58 s on 4 vCPUs (AMD EPYC)."]}}